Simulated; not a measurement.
{"formula": "YbB6", "space_group": "Pm-3m", "property": "optical response and colour of a metal", "method": {"name": "r²SCAN", "program": "dft", "known_error": "In our tests on 21 metals, its reflectance near 633 nm missed the measured one by 4 percentage points in the median, but by 19 to 28 in copper, TiN and AuAl₂, and in an earlier test by 38 in VN."}, "notes": ["The spectrum is that of independent particles, without local fields or spin–orbit coupling. The free electrons' damping isn't calculated, but taken as 0.1 eV. The transitions between bands are smeared by 0.1 eV, and their lifetimes, which would smooth peaks and dips, are left out.", "A reflectance is a flat surface's at normal incidence, and the colour is that of its mirror reflection in daylight. They and ε are means over polarisations. The film is free-standing and has that mean ε, and the sunlight is AM1.5G. The sphere is far smaller than the wavelength, and a value for a range is a mean over photon energy. The dip is the lowest clear local minimum from 390 to 750 nm, and its place is only rough.", "Correlation, which makes the electrons of a narrow f band heavier, is left out, so the real plasma energies are probably lower. r²SCAN misplaces the f levels of Yb, so the transitions from or to them are unreliable.", "The lowest plasmon is taken as the first energy at which ε₁ rises through zero with an ε₂ under 2, or under 5 if that zero is sharp. The strongest peak of energy loss can lie far higher. Over 8 eV ε₁ often grazes zero, so the plasmon can be many eV wide, and another zero could have counted. Its energy hasn't been tested against measurement.", "The remaining notes are on the crystal's structure and ground state.", "r²SCAN binds trivalent Yb too weakly, by about 0.6 eV for each Yb atom beyond its usual error, and divalent YbCl₂ by 0.4, in our tests against measurement. It also puts Yb's filled 4f levels too high, which narrows the gap of a compound of divalent Yb or closes it."], "caution": "Some of these results are doubtful; see the notes after them.", "structure": {"cell": {"a": 4.111}, "sites": [["Yb", "1a", 0, 0, 0], ["B", "6f", 0.2006, 0.5, 0.5]], "relaxed_in": "r²SCAN", "starting_structure": "a calculated one from the Materials Project"}, "values": {"unscreened_plasma_energy_of_free_electrons_eV": 1.73, "lowest_plasmon_eV": 18.9, "interband_onset_eV": null, "reflectance_percent": {"450 nm": 31, "550 nm": 23, "633 nm": 20, "650 nm": 20}, "permittivity_at_633_nm": {"ε1": 6.0, "ε2": 2.7}, "dip_in_reflectance": {"wavelength_nm": 740, "reflectance_percent": 20}, "interband_ε2": {"0.5 eV": 16, "0.75 eV": 22, "1 eV": 11, "1.25 eV": 6.2, "1.5 eV": 4.2, "2 eV": 2.5, "3 eV": 6.5, "5 eV": 8.7}, "colour_CIELAB": {"L*": 55, "a*": 1, "b*": -12, "C*": 12}, "sunlight_absorbed_by_an_opaque_piece_percent": 70, "daylight_through_a_10_nm_film_percent": 72, "absorption_of_a_small_sphere_in_water_um2_per_um3": {"400 to 700 nm": 5.0, "700 to 1350 nm": 10}, "mean_interband_ε2_from_800_to_2500_nm": 13}, "measured": ["The measured band gap is 0.32 eV, at about 30 K, by angle-resolved photoemission, on a single crystal, taken here to be of the form with space group Pm-3m (Kang et al., arXiv:1508.07212, 2015).", "A measured gap includes the effects of vibrations and of spin–orbit coupling, which usually narrow it, and an optical one is lower again by the exciton's binding. Where the gap is indirect, a value that isn't said to be direct or indirect may be the lowest direct gap."], "ground_state": {"method": "r²SCAN", "program": "dft", "energy_above_hull_meV_per_atom": 0, "magnetic_order": "none"}, "notes_on_the_results": {"notes": ["A gap has been measured in this crystal, though the bands that are used here have none. So it may really be no metal, and the results hold only for the calculated state.", "The mean ε₁ first rises through zero at 0.35 eV, but with an ε₂ of 21 that is too damped to count as a plasmon. The lowest zero that is sharp, or has little loss, is the plasmon at 18.90 eV.", "Up to 8 eV, the mean ε₂ of the transitions between bands has local peaks of 30 at 0.6 eV, 12 at 4.2 eV and 8.8 at 7.4 eV. It is already over 1 at 0.3 eV, the lowest energy that is looked at, so no onset is given. A clear window, in which it stays under 1 just above the plasmon, is looked for only where the plasmon lies under 5 eV.", "Between 0.5 and 5 eV, a small sphere of it in water absorbs with its most prominent peak at 1.24 eV, where its cross-section for each volume is 13 μm² per μm³ and ε is 1.5 + 6.5i. By 5 eV that cross-section has risen further, to 37. The sphere's plasmon needs ε₁ near −3.5 and a small ε₂.", "The remaining notes are on the crystal's structure and ground state.", "Spin–orbit coupling takes the ground state's density of states at the Fermi level from 0.25 to 0.50 per eV per atom."]}, "run_times": {"this_property": ["r²SCAN single point with independent-particle optics (7 atoms, 864 k-points, 30 empty bands): 66 s on 4 vCPUs (AMD EPYC)."]}}